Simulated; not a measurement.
{"material": "amorphous SiO₂/largely crystalline HfO₂ with an oxide layer of Tl, at 10.9×10¹⁴ cations/cm²", "family": "thinner and thicker dipole layers between amorphous silica and largely crystalline hafnia", "design": {"dopant": "Tl", "codopant": null, "share": 50, "cations": 12}, "added_cations_1e14_per_cm2": {"Tl": 10.88}, "method": "Learned potentials made this structure. NEP89 quenched the two films, and PET-MAD relaxed them, and then, with every mass set to 25 u, melted the middle of the stack at 5000 K, held it at 3200 K for 4.5 ps, cooled it to 1400 K in 9 ps and then to 100 K, and relaxed it. r²SCAN at 500 eV (PAW, Γ point, dipole correction) then relaxed it for up to 12 steps, towards 0.12 eV/Å. Atoms tagged 0 stayed where the potentials put them, and those tagged 2 moved as one body. The undoped stacks' and crystalline oxides' values were calculated beforehand in the DFT code, with the same PAW files. A threshold shift is the vacuum step of a blank, which is the same stack with a layer of HfO₂, less this stack's. The blank's layer has as many cations as this one. What HSE06 adds to the blank is taken from a blank with eight. No cell was tested for whether bonds still join the silica to the hafnia.", "check_against_measurements": "At this dose the method failed its check. With La, Al and Y, mean shifts from the blank were 0.37 V off, where predicting no shift gives 0.29, though the three came out in the measured order. From the stack with no layer, which wasn't the check's zero, they were 0.20 V off. The measured values were interpolated or scaled from other doses, and the other elements and quantities are unchecked at this one. No measured shift was compared for Tl.", "limits": "There is no silicon channel, gate metal or fixed charge, and the layer was put at the interface by hand. The potentials have no explicit long-range electrostatics. PET-MAD's energies favour large dipoles more than r²SCAN's do, so it probably exaggerates differences between layers. The slab's free faces can set its gap. The melt's height is fixed by an assumed volume for each oxide, which the added thickness mostly repeats.", "note": "This is one small glass. Its step scatters from glass to glass by 0.6 to 1.2 V, depending on the layer, so only the mean of many is a prediction. A state's shares are as the DFT code divides it among the atoms, and another division would give other shares.", "zero_of_the_shifts": "The blank only adds HfO₂ to HfO₂, which should shift nothing, yet its vacuum step lies 0.41 ± 0.05 V from that of the stack with no layer, for an unknown cause. So the zero of these shifts is unsure by about that much, and those from the blank were mostly more negative than the measured ones.", "threshold_shift_of_all_cells_V": {"mean": -1.462, "standard_error": 0.076, "cells": 119, "mean_from_the_stack_with_no_layer": -1.042}, "r2SCAN": {"vacuum_step_hafnia_less_silica_eV": -0.215, "slab_gap_eV": 2.608, "highest_filled_state_shares": {"Si": 0.0, "O": 0.59, "Hf": 0.03, "Tl": 0.38}, "lowest_empty_state_shares": {"Si": 0.01, "O": 0.28, "Hf": 0.01, "Tl": 0.7}, "threshold_shift_V": -1.369, "largest_force_left_eV_per_angstrom": 0.209, "dopants": {"Tl": {"effective_coordination_number": 2.5, "oxygen_bond_angstrom": 2.52, "share_of_its_oxygens_on_Si": 0.36, "share_of_its_oxygens_on_Hf": 0.73}}, "Si_O_Si_bridges": 45, "oxygens_on_one_Si": 6, "O_O_bonds": 0}, "structure_from_the_learned_potentials": {"cell_angstrom": [10.5, 10.5, 31.0], "elements": "Si Si O O O O O Si O O Si O O O Si O O O Si O O Si Si O O O O Si O O O O Si O Si O Si O Si O O O O O Si O Si Si Si O O Si Si O O O O O O Si O O O O O Si O Si Si O Si O O O O Hf O Hf Hf Hf O O O O O O Hf Hf Hf O O O Hf Hf Hf O O O O O Hf O O O O Hf Hf O O Hf O Hf O O O Hf Hf O O O Hf Hf O O Hf O Hf Hf O Hf O Hf O O O O O O O O O O O O Tl O Tl O O O Tl Tl Tl O Tl Tl O Tl Tl Tl Tl Tl", "tags": "000111010100000011001001000110110001111011011111100000000101101100010110222122122112112112122112112122221111222212121212121111222122111111112222111111111111111111", "positions_angstrom": [[7.484, 8.54, 6.457], [7.099, 0.85, 6.446], [1.597, 6.34, 6.115], [5.958, 0.462, 12.346], [4.446, 6.588, 11.48], [8.458, 10.083, 11.899], [4.735, 9.194, 9.124], [1.564, 7.94, 11.379], [6.748, 2.186, 5.579], [0.37, 0.528, 11.202], [2.865, 2.581, 6.582], [6.34, 3.605, 7.69], [8.898, 7.745, 6.504], [1.711, 3.65, 6.145], [1.023, 4.974, 6.756], [5.766, 0.5, 7.345], [2.828, 4.627, 12.361], [10.033, 2.862, 11.578], [5.43, 6.338, 6.22], [4.28, 2.982, 5.942], [6.97, 2.5, 11.086], [6.027, 9.98, 8.596], [9.657, 0.68, 8.276], [9.966, 5.108, 10.321], [5.428, 6.012, 7.836], [2.886, 7.628, 8.072], [1.308, 4.886, 8.358], [4.135, 5.035, 11.517], [1.586, 6.534, 10.529], [9.919, 5.189, 6.564], [6.619, 0.291, 9.836], [0.232, 4.928, 12.928], [6.574, 5.019, 8.472], [10.076, 2.051, 9.07], [5.82, 3.424, 6.149], [1.922, 2.453, 10.484], [5.948, 1.258, 10.94], [5.444, 4.296, 12.266], [1.724, 4.472, 13.513], [6.456, 7.503, 5.791], [4.444, 1.705, 10.443], [8.159, 4.596, 12.18], [7.07, 8.876, 8.005], [1.99, 7.914, 12.903], [6.808, 4.055, 11.446], [6.624, 4.866, 10.054], [9.731, 4.435, 11.763], [7.199, 10.031, 13.003], [9.742, 9.852, 10.962], [3.097, 2.569, 8.181], [2.08, 8.963, 5.985], [1.762, 10.338, 6.816], [2.645, 7.499, 6.467], [8.332, 1.097, 7.465], [2.472, 10.2, 8.26], [7.482, 9.965, 5.645], [10.321, 6.966, 8.515], [2.532, 8.904, 10.476], [4.007, 6.961, 5.778], [0.601, 5.884, 9.451], [7.688, 0.055, 14.434], [2.395, 1.121, 6.061], [9.392, 10.016, 9.378], [3.892, 4.239, 10.088], [0.201, 0.15, 7.145], [9.241, 6.435, 7.394], [7.943, 5.784, 8.085], [0.368, 2.001, 10.509], [3.154, 8.936, 8.993], [10.491, 8.46, 11.265], [3.356, 2.753, 9.755], [5.884, 4.93, 5.493], [5.489, 4.182, 23.491], [5.491, 7.683, 23.484], [8.016, 0.689, 23.685], [7.92, 5.766, 19.925], [8.013, 7.687, 23.682], [4.232, 0.682, 25.068], [2.321, 2.422, 19.823], [9.482, 4.185, 25.08], [2.762, 7.679, 23.675], [1.41, 5.86, 21.898], [4.152, 3.985, 16.25], [0.242, 0.695, 23.487], [0.144, 3.167, 16.306], [4.362, 6.221, 21.128], [4.234, 4.18, 25.074], [7.621, 2.475, 19.873], [2.673, 9.654, 19.903], [5.522, 2.434, 25.448], [0.71, 3.755, 19.58], [0.238, 4.183, 23.497], [9.482, 7.686, 25.069], [0.496, 7.682, 21.328], [0.107, 4.356, 21.4], [3.083, 2.428, 25.503], [1.164, 2.465, 21.759], [6.334, 0.892, 19.513], [0.274, 9.437, 25.431], [1.129, 0.599, 19.684], [1.65, 9.433, 23.964], [0.24, 7.681, 23.486], [2.766, 0.686, 23.678], [3.083, 9.43, 25.489], [6.825, 5.9, 21.855], [0.023, 0.484, 21.395], [5.227, 4.424, 21.328], [6.883, 7.478, 19.698], [8.332, 5.941, 25.502], [9.486, 0.687, 25.071], [5.493, 0.693, 23.489], [1.646, 2.433, 23.977], [1.31, 5.199, 17.437], [5.522, 9.434, 25.436], [3.563, 0.974, 20.655], [6.898, 5.935, 23.973], [10.039, 4.098, 17.935], [8.014, 4.186, 23.694], [2.479, 2.402, 17.799], [3.084, 5.936, 25.499], [5.712, 7.675, 21.319], [6.901, 9.437, 23.972], [8.726, 5.572, 18.114], [6.663, 8.514, 13.124], [5.456, 0.544, 21.254], [6.292, 2.439, 21.722], [4.231, 7.68, 25.063], [1.646, 5.93, 23.976], [8.335, 9.436, 25.5], [2.127, 3.862, 16.262], [0.272, 5.937, 25.448], [6.898, 2.437, 23.979], [8.894, 1.286, 20.792], [6.416, 4.307, 19.664], [1.649, 7.909, 19.732], [9.669, 9.18, 21.057], [4.531, 9.111, 20.475], [8.736, 3.978, 20.817], [6.631, 9.488, 21.899], [9.69, 6.272, 20.753], [8.334, 2.435, 25.507], [5.522, 5.934, 25.44], [0.274, 2.432, 25.45], [2.762, 4.182, 23.691], [8.442, 9.494, 19.014], [8.591, 2.7, 18.19], [2.706, 0.913, 13.036], [1.828, 2.992, 14.168], [2.006, 5.436, 14.773], [1.607, 9.483, 21.865], [3.129, 6.27, 18.742], [4.944, 1.899, 16.78], [4.238, 7.385, 13.804], [3.663, 3.708, 20.392], [5.317, 9.275, 17.723], [0.737, 7.412, 15.031], [3.102, 9.821, 18.0], [1.128, 0.376, 17.029], [9.251, 2.117, 14.53], [5.806, 5.496, 16.877], [6.678, 7.562, 10.863], [7.732, 8.304, 15.402]]}, "structure_after_r2SCAN": {"cell_angstrom": [10.5, 10.5, 31.0], "elements": "Si Si O O O O O Si O O Si O O O Si O O O Si O O Si Si O O O O Si O O O O Si O Si O Si O Si O O O O O Si O Si Si Si O O Si Si O O O O O O Si O O O O O Si O Si Si O Si O O O O Hf O Hf Hf Hf O O O O O O Hf Hf Hf O O O Hf Hf Hf O O O O O Hf O O O O Hf Hf O O Hf O Hf O O O Hf Hf O O O Hf Hf O O Hf O Hf Hf O Hf O Hf O O O O O O O O O O O O Tl O Tl O O O Tl Tl Tl O Tl Tl O Tl Tl Tl Tl Tl", "tags": "000111010100000011001001000110110001111011011111100000000101101100010110222122122112112112122112112122221111222212121212121111222122111111112222111111111111111111", "positions_angstrom": [[7.484, 8.54, 6.457], [7.099, 0.85, 6.446], [1.597, 6.34, 6.115], [5.94, 0.475, 12.33], [4.321, 6.546, 11.632], [8.406, 10.021, 11.882], [4.735, 9.194, 9.124], [1.516, 7.927, 11.35], [6.748, 2.186, 5.579], [0.306, 0.513, 11.211], [2.865, 2.581, 6.582], [6.34, 3.605, 7.69], [8.898, 7.745, 6.504], [1.711, 3.65, 6.145], [1.023, 4.974, 6.756], [5.766, 0.5, 7.345], [2.818, 4.53, 12.627], [10.031, 2.875, 11.609], [5.43, 6.338, 6.22], [4.28, 2.982, 5.942], [6.942, 2.51, 11.042], [6.027, 9.98, 8.596], [9.657, 0.68, 8.276], [9.908, 5.059, 10.251], [5.428, 6.012, 7.836], [2.886, 7.628, 8.072], [1.308, 4.886, 8.358], [4.042, 4.989, 11.659], [1.547, 6.493, 10.545], [9.919, 5.189, 6.564], [6.614, 0.293, 9.829], [0.167, 5.096, 12.809], [6.574, 5.019, 8.472], [10.076, 2.051, 9.07], [5.82, 3.424, 6.149], [1.888, 2.408, 10.486], [5.926, 1.258, 10.926], [5.413, 4.257, 12.292], [1.534, 4.595, 13.618], [6.456, 7.503, 5.791], [4.433, 1.703, 10.408], [8.109, 4.606, 12.144], [7.07, 8.876, 8.005], [1.887, 7.919, 12.888], [6.757, 4.051, 11.431], [6.546, 4.877, 10.05], [9.678, 4.44, 11.724], [7.194, 10.094, 13.038], [9.696, 9.837, 10.952], [3.097, 2.569, 8.181], [2.08, 8.963, 5.985], [1.762, 10.338, 6.816], [2.645, 7.499, 6.467], [8.332, 1.097, 7.465], [2.472, 10.2, 8.26], [7.482, 9.965, 5.645], [10.321, 6.966, 8.515], [2.518, 8.864, 10.462], [4.007, 6.961, 5.778], [0.572, 5.861, 9.45], [7.702, 0.248, 14.402], [2.395, 1.121, 6.061], [9.367, 10.015, 9.361], [3.76, 4.229, 10.216], [0.201, 0.15, 7.145], [9.241, 6.435, 7.394], [7.943, 5.784, 8.085], [0.33, 1.987, 10.535], [3.154, 8.936, 8.993], [10.448, 8.437, 11.206], [3.314, 2.738, 9.775], [5.884, 4.93, 5.493], [4.368, 4.492, 23.478], [4.371, 7.993, 23.471], [6.896, 0.999, 23.672], [6.857, 6.079, 19.91], [6.893, 7.997, 23.669], [3.112, 0.992, 25.055], [1.204, 2.71, 19.894], [8.362, 4.495, 25.067], [1.642, 7.99, 23.662], [0.317, 6.166, 21.889], [3.243, 4.011, 16.725], [-0.879, 1.006, 23.474], [-0.841, 3.54, 16.192], [3.285, 6.509, 21.087], [3.113, 4.491, 25.061], [6.571, 2.805, 19.83], [1.592, 9.934, 19.874], [4.402, 2.745, 25.435], [-0.366, 4.086, 19.59], [-0.882, 4.493, 23.484], [8.362, 7.996, 25.056], [-0.575, 7.98, 21.312], [-1.001, 4.68, 21.402], [1.962, 2.738, 25.49], [0.065, 2.772, 21.754], [5.224, 1.282, 19.482], [-0.846, 9.747, 25.418], [0.03, 0.874, 19.705], [0.53, 9.743, 23.951], [-0.88, 7.992, 23.473], [1.646, 0.996, 23.665], [1.963, 9.741, 25.476], [5.736, 6.209, 21.831], [-1.092, 0.756, 21.391], [4.162, 4.716, 21.302], [5.794, 7.771, 19.68], [7.212, 6.251, 25.489], [8.365, 0.997, 25.059], [4.373, 1.003, 23.476], [0.526, 2.743, 23.964], [0.381, 5.441, 17.436], [4.402, 9.744, 25.423], [2.473, 1.251, 20.652], [5.778, 6.245, 23.96], [9.07, 4.438, 17.889], [6.894, 4.496, 23.681], [1.298, 2.561, 17.867], [1.964, 6.246, 25.487], [4.616, 7.979, 21.307], [5.781, 9.747, 23.959], [7.741, 5.877, 18.12], [6.633, 8.602, 13.284], [4.367, 0.87, 21.234], [5.221, 2.754, 21.708], [3.111, 7.99, 25.05], [0.526, 6.24, 23.963], [7.215, 9.746, 25.487], [1.25, 4.023, 16.383], [-0.848, 6.248, 25.435], [5.778, 2.747, 23.966], [7.797, 1.586, 20.761], [5.351, 4.619, 19.612], [0.59, 8.184, 19.721], [8.569, 9.468, 21.02], [3.457, 9.396, 20.414], [7.632, 4.289, 20.821], [5.528, 9.806, 21.868], [8.592, 6.576, 20.785], [7.214, 2.745, 25.494], [4.402, 6.244, 25.427], [-0.846, 2.742, 25.438], [1.642, 4.492, 23.678], [7.232, 9.848, 19.064], [7.589, 3.016, 18.138], [2.407, 1.23, 13.3], [1.371, 3.151, 14.342], [1.659, 5.609, 14.865], [0.507, 9.777, 21.853], [2.151, 6.557, 18.732], [3.8, 1.802, 17.188], [4.077, 7.518, 13.891], [2.608, 3.972, 20.368], [4.113, 9.06, 17.617], [0.19, 7.5, 14.639], [2.0, 10.098, 17.965], [-0.135, 0.594, 17.131], [7.496, 2.616, 15.367], [4.906, 5.571, 16.831], [6.546, 7.586, 11.041], [7.385, 8.649, 15.725]]}, "run_times": ["melt and quench of 2 cells with the learned potential PET-MAD, 64 runs (162 atoms): 2,665 to 5,609 s each on 4 vCPUs (AMD EPYC, Intel Xeon).", "r²SCAN relaxation, 119 runs (162 atoms): 107 to 829 s each on 16 vCPUs (AMD EPYC, Intel Xeon).", "HSE06 single point, 4 runs (162 atoms): 426 to 900 s each on 16 vCPUs (AMD EPYC, Intel Xeon)."]}